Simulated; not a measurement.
{"series": "CCHCH2CCCH2CH2CO* + O* → CCHCHCCCH2CH2CO* + OH*, on the clean faces of conductors", "what_changes": "the face", "about": "These values are gathered from the members' own records, and the series may have further members that aren't given here. A pair of members is compared in the methods that have both. The methods disagree on it if two put it in opposite orders, each by more than any stated margin, and it's otherwise too close to tell if one is within that margin. Signs are counted likewise. A percentage is null where the mean size is within the margin. Agreement between methods doesn't show that they're right.", "quantities": [{"quantity": "the reaction's energy, in eV", "methods_and_checks": ["Plane-wave PAW DFT. rev-vdW-DF2 made the structures and vibrations, from starts that learned potentials proposed, and r²SCAN+rVV10, optB88-vdW and RPBE are single points on those structures. optB88-vdW is close kin to rev-vdW-DF2, so their agreement shows little, and RPBE has no dispersion, so it binds large fragments too weakly. A star marks what is adsorbed. Each fragment is alone in its cell on a clean face, where a film that grows is crowded and rough. Energies are electronic, with no zero-point energy unless they say so. Against 9 binding energies of H, O and small molecules on Ru, Rh and Ir, derived from measurements, the mean absolute error was 0.33 eV (29% of the mean size) in rev-vdW-DF2, 0.49 (43%) in r²SCAN+rVV10, 0.33 (29%) in optB88-vdW and 0.29 (25%) in RPBE. In rev-vdW-DF2, all of them were too strong. RPBE's error is mostly that of NH₃ and two alkanes, which it binds too weakly or not at all. In rev-vdW-DF2, 7 differences between them of over 0.2 eV (0.61 on average) were 25% off, and 100% had the right sign. So rev-vdW-DF2 missed our pass mark (0.2 eV and 25%, with differences under 50% off and 85% right in sign). Trends between faces are barely tested. No measured case had a halogen, a precursor or a large ligand, or was on Mo or a compound."], "members": [{"member": "Ir(211)", "rev-vdW-DF2": -0.25, "r²SCAN+rVV10": -0.26, "optB88-vdW": -0.32, "RPBE": -0.35}, {"member": "Ru(0001)", "rev-vdW-DF2": 0.52, "r²SCAN+rVV10": 0.5, "optB88-vdW": 0.66, "RPBE": 0.58}], "agreement": {"margin": 0.05, "all methods but RPBE": {"on_each_member's_sign": {"agree": 2, "disagree": 0}, "on_each_pair's_order": {"agree": 1, "disagree": 0}}, "all methods": {"on_each_member's_sign": {"agree": 2, "disagree": 0}, "on_each_pair's_order": {"agree": 1, "disagree": 0}}, "r²SCAN+rVV10 against rev-vdW-DF2": {"on_each_member's_sign": {"agree": 2, "disagree": 0}, "on_each_pair's_order": {"agree": 1, "disagree": 0}, "mean_difference": -0.015, "mean_absolute_difference_as_percent_of_the_mean_size": 3.9, "mean_absolute_difference_in_changes_between_members_as_percent_of_their_mean_size": 1.3}, "optB88-vdW against rev-vdW-DF2": {"on_each_member's_sign": {"agree": 2, "disagree": 0}, "on_each_pair's_order": {"agree": 1, "disagree": 0}, "mean_difference": 0.035, "mean_absolute_difference_as_percent_of_the_mean_size": 27.3, "mean_absolute_difference_in_changes_between_members_as_percent_of_their_mean_size": 27.3}, "RPBE against rev-vdW-DF2": {"on_each_member's_sign": {"agree": 2, "disagree": 0}, "on_each_pair's_order": {"agree": 1, "disagree": 0}, "mean_difference": -0.02, "mean_absolute_difference_as_percent_of_the_mean_size": 20.8, "mean_absolute_difference_in_changes_between_members_as_percent_of_their_mean_size": 20.8}}}, {"quantity": "the barrier, as the rise from the reactants to the highest of them, the top and the products, in eV", "methods_and_checks": ["Plane-wave PAW DFT. rev-vdW-DF2 made the structures and vibrations, from starts that learned potentials proposed, and r²SCAN+rVV10, optB88-vdW and RPBE are single points on those structures. optB88-vdW is close kin to rev-vdW-DF2, so their agreement shows little, and RPBE has no dispersion, so it binds large fragments too weakly. A star marks what is adsorbed. Each fragment is alone in its cell on a clean face, where a film that grows is crowded and rough. Energies are electronic, with no zero-point energy unless they say so. Against 15 barriers of small molecules on Ru, Rh, Ir and NiAl, derived from measurements (three are those of functionals that match molecular beams, one of them RPBE), the mean absolute error was 0.41 eV (46% of the mean size) in rev-vdW-DF2, 0.50 (55%) in r²SCAN+rVV10, 0.35 (39%) in optB88-vdW and 0.16 (18%) in RPBE. On average rev-vdW-DF2 put the 7 from the gas 0.56 eV (77%) too low, the 5 splittings on the surface 0.29 eV (31%) too low and the 3 recombinations 0.28 eV (22%) too high. In rev-vdW-DF2, 29 differences between them of over 0.2 eV (0.87 on average) were 58% off, and 86% had the right sign. So rev-vdW-DF2 missed our pass mark (0.2 eV and 25%, with differences under 50% off and 85% right in sign). RPBE met it. Trends between faces are barely tested. No measured case had a halogen, a precursor or a large ligand, or was on Mo or a silicide."], "members": [{"member": "Ir(211)", "rev-vdW-DF2": 1.32, "r²SCAN+rVV10": 1.39, "optB88-vdW": 1.38, "RPBE": 1.43}, {"member": "Ru(0001)", "rev-vdW-DF2": 1.46, "r²SCAN+rVV10": 1.6, "optB88-vdW": 1.52, "RPBE": 1.52}], "agreement": {"margin": 0.05, "all methods but RPBE": {"on_each_member's_sign": {"agree": 2, "disagree": 0}, "on_each_pair's_order": {"agree": 1, "disagree": 0}}, "all methods": {"on_each_member's_sign": {"agree": 2, "disagree": 0}, "on_each_pair's_order": {"agree": 1, "disagree": 0}}, "r²SCAN+rVV10 against rev-vdW-DF2": {"on_each_member's_sign": {"agree": 2, "disagree": 0}, "on_each_pair's_order": {"agree": 1, "disagree": 0}, "mean_difference": 0.105, "mean_absolute_difference_as_percent_of_the_mean_size": 7.6, "mean_absolute_difference_in_changes_between_members_as_percent_of_their_mean_size": 50.0}, "optB88-vdW against rev-vdW-DF2": {"on_each_member's_sign": {"agree": 2, "disagree": 0}, "on_each_pair's_order": {"agree": 1, "disagree": 0}, "mean_difference": 0.06, "mean_absolute_difference_as_percent_of_the_mean_size": 4.3, "mean_absolute_difference_in_changes_between_members_as_percent_of_their_mean_size": 0.0}, "RPBE against rev-vdW-DF2": {"on_each_member's_sign": {"agree": 2, "disagree": 0}, "on_each_pair's_order": {"agree": 1, "disagree": 0}, "mean_difference": 0.085, "mean_absolute_difference_as_percent_of_the_mean_size": 6.1, "mean_absolute_difference_in_changes_between_members_as_percent_of_their_mean_size": 35.7}}}]}